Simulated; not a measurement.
{"formula": "La5Ni5Zn2", "space_group": "C2/m", "property": "relaxed structure and formation energy", "method": {"name": "r²SCAN", "program": "dft", "known_error": "On alloys and other crystals with few anions or none in our tests, it missed measured formation enthalpies by 0.05 eV per atom and volumes by 1.5% on average. Its competing phases and elements may have used any of our builds. Put on one zero, their energies agreed within 0.13 meV per atom in nine of ten, but about one magnetic run in fifty ended in another state."}, "notes": ["The hull is built from a list of measured and predicted phases of these elements, in the same method. Most of those were relaxed by a learned potential and then loosely by DFT, which in a few left the potential's cell as it was.", "In our tests the cohesive energies of 22 transition metals missed by 0.4 eV per atom on average, and a compound carries its elements' errors in proportion.", "The states at the Fermi level are averaged over about 0.1 eV.", "A label such as La1 counts that element's sites, in the structure's order.", "The formation energy is relative to double hcp La, ferromagnetic fcc Ni and hcp Zn.", "Our list of phases has no other structure of this formula, so none was compared."], "values": {"formation_energy_eV_per_atom": -0.26, "energy_above_hull_meV_per_atom": 51, "cohesive_energy_eV_per_atom": 4.08, "band_gap_eV": 0.0, "states_at_fermi_level_per_eV_per_atom": 0.56, "unenhanced_sommerfeld_coefficient_mJ_per_K2_per_mol_of_atoms": 1.31, "density_g_per_cm3": 7.12, "volume_Å3_per_atom": 21.75, "magnetic_order": "none", "dimensions_of_bonding": 3, "is_polar": false, "nearest_neighbours_Å": {"Ni–Ni": 2.5, "Ni–Zn": 2.5, "La–Ni": 2.79}, "neighbours": {"La1": "4 Ni at 2.83 Å and 4 Zn at 3.17 Å", "La2": "7 Ni (4 at 2.79 to 2.92 and 3 at 3.43 to 3.44 Å), 3 Zn (2 at 3.12 and 1 at 3.26 Å) and 1 La at 3.39 Å", "La3": "7 Ni (4 at 2.87 to 2.88 and 3 at 3.37 to 3.66 Å), 1 Zn at 3.06 Å and 5 La (1 at 3.39, 2 at 3.82 and 2 at 3.86 Å)", "Ni1": "2 Ni at 2.50 Å (180° apart) and 4 La at 2.79 Å", "Ni2": "1 Ni at 2.50 Å, 2 Zn at 2.51 Å and 5 La (2 at 2.88, 2 at 2.92 and 1 at 3.43 Å)", "Ni3": "1 Zn at 2.50 Å and 7 La (4 at 2.83 to 2.87 and 3 at 3.37 to 3.44 Å)", "Zn": "3 Ni (1 at 2.50 and 2 at 2.51 Å) and 6 La at 3.06 to 3.26 Å"}, "shortest_distances_of_other_pairs_Å": {"Zn–Zn": 3.86}, "lowest_mixture_of_other_formulas": [{"formula": "La3Ni4Zn2", "space_group": "C2/m", "share_of_atoms": 0.457, "formation_energy_eV_per_atom": -0.342, "structure_is_from": "OQMD"}, {"formula": "LaNi", "space_group": "Cmcm", "share_of_atoms": 0.37, "formation_energy_eV_per_atom": -0.264, "structure_is_from": "the Materials Project"}, {"formula": "La11Ni4Zn9", "space_group": "Cmmm", "share_of_atoms": 0.174, "formation_energy_eV_per_atom": -0.332, "structure_is_from": "Alexandria"}], "energy_above_that_mixture_meV_per_atom": 51}, "structure": {"cell": {"a": 14.381, "b": 3.857, "c": 11.461, "beta": 124.78}, "sites": [["La", "2a", 0, 0, 0], ["La", "4i", 0.1009, 0, 0.4308], ["La", "4i", 0.1816, 0, 0.8259], ["Ni", "2d", 0, 0.5, 0.5], ["Ni", "4i", 0.2887, 0, 0.3367], ["Ni", "4i", 0.4429, 0, 0.13], ["Zn", "4i", 0.3458, 0, 0.7374]], "relaxed_in": "r²SCAN", "before_relaxation": {"source": "a calculated one from the Alexandria database", "space_group": "C2/m", "cell": {"a": 14.868, "b": 3.9, "c": 11.327, "beta": 126.15}, "sites": [["La", "2a", 0, 0, 0], ["La", "4i", 0.0981, 0, 0.4252], ["La", "4i", 0.1861, 0, 0.8264], ["Ni", "2d", 0, 0.5, 0.5], ["Ni", "4i", 0.2874, 0, 0.3371], ["Ni", "4i", 0.448, 0, 0.143], ["Zn", "4i", 0.3435, 0, 0.7349]]}}, "notes_on_the_results": {"notes": ["DFT reaches this structure both by itself and after a learned potential has taken the relaxation's first steps. No distortion of lower symmetry was looked for, except any that an order of spins or orbitals brings, so the crystal may be unstable against one.", "No lower state came from starting with parallel spins."]}, "run_times": {"relaxation_and_ground_state": ["The learned potential PET-OMat, first guess at the structure, which DFT may not use (12 atoms): 11 s on 4 vCPUs (AMD EPYC).", "r²SCAN single point, 3 runs (12 atoms): from 29 s (120 k-points, light settings) to 53 s (40 k-points, spin-polarised) on 4 vCPUs (Intel Xeon), summing to 1.9 min.", "r²SCAN single point, 3 runs (12 atoms): from 9 s (120 k-points, spin-polarised, light settings) to 17 s (400 k-points) on 16 vCPUs (AMD EPYC), summing to 41 s.", "r²SCAN relaxation, 3 runs (12 atoms): from 11 s (81 k-points, 4 steps) to 21 s (144 k-points, 7 steps) on 16 vCPUs (AMD EPYC), summing to 46 s.", "r²SCAN single point with band energies (12 atoms, 180 k-points, bands at 239 k-points): 28 s on 16 vCPUs (AMD EPYC).", "Together these used 39 vCPU-minutes."]}}